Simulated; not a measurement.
{"film": "CoSi2", "face": "CoSi₂(110)", "precursor": "Co(CH2CHCH2)(CO)3", "co_reactants": ["Si2Cl6", "H2"], "about": "A calculated cycle of thermal atomic layer deposition (ALD), in growth on one face of the film itself, so it says nothing of nucleation on another material. Its values are calculated, and use a measurement only where they say so. The precursor and the process may never have been tried, and volatility wasn't calculated. * marks an adsorbed species, (g) a gas and (s) a solid. Formulas show which atoms are joined, and no multiple bonds.", "caveat": "In rev-vdW-DF2's tests of this slab with Cl, CO and an adatom, a finer k-mesh than the energies' moved an energy of adsorption by up to 0.03 eV (1.8%), a wider cell (where the site was the same) by 0.02 eV (1.3%), and more held layers by 0.03 eV (1.8%), where the percentages are of those energies' mean size.", "series": ["Thermal ALD on CoSi₂(110) with Si2Cl6 and then H2, in which the metal's precursor changes", "Thermal ALD on CoSi₂(110) from Co(CH2CHCH2)(CO)3, in which the co-reactant changes", "Thermal ALD from Co(CH2CHCH2)(CO)3 and Si2Cl6 and then H2, in which the film or its face changes"], "conditions": "Co(CH2CHCH2)(CO)3 at 10 Pa for 2 s, then Si2Cl6 at 100 Pa for 10 s, then H2 at 100 Pa for 10 s, each followed by 5 s in vacuum.", "method": {"slab": "The slab was cut from the crystal at rev-vdW-DF2's lattice (a = 5.349 Å), and is 7.6 Å thick, with its lowest 60% of atoms held and Co and Si outermost. In rev-vdW-DF2 its surface energy is 16% above that of the lowest face that was tried, (111), at chemical potentials midway between those of the film's equilibria with its two neighbouring solids.", "dft": "Plane-wave PAW DFT in our DFT code. Each adsorbed fragment and each step was calculated alone on a slab about 11 to 14 Å wide. Learned potentials proposed poses and paths, and rev-vdW-DF2 gave the structures and the adsorbates' harmonic vibrations. r²SCAN+rVV10, optB88-vdW and RPBE are single points on those. optB88-vdW is close kin to rev-vdW-DF2, so their agreement shows little. RPBE has no dispersion, and can leave a molecule unbound on those structures, which acts as a false barrier to its landing, so its kinetics means little for bulky precursors.", "network": "The steps were listed by rule: the loss of each ligand, the scissions of small fragments, chosen transfers of H and of ligands, and the ways to volatile products. A step outside that list may be faster. A metal complex or silane that any of our cycles doses is taken only in the pose in which it lands, even where a step makes it on the face. Some have a form that is lower by 0.2 to about 2 eV, so such a step can be far too slow. A larger ligand breaks down only by the one or two routes that a rough search with the learned potential PET-MAD found easiest, and takes H in one order. That choice matters: for one Ru precursor, adding other cycles' carbon fragments cut the growth 7 to 600 times, and the precursor's own deposition thousands of times.", "rates": "Harmonic transition-state theory, on the adsorbates' own modes less a saddle's lowest, with those under 50 cm⁻¹ raised to that, and ideal gases with their full entropy. There's no tunnelling, and equivalent paths count once. Diffusion and a molecule's landing in its adsorbed state are assumed to have no barrier. An atom joins or leaves a solid, with no barrier, as a bare adatom. On a flat face a lone one usually lies well above the solid, so the last ligand may leave more easily at a real step or island. A metal atom can also do so with one of the face's O, as at a kink, and in a further run with one halogen. Either can give etching, which may or may not be real. Where DFT's layers of a compound film's own elements, or of Al or Zn, gather into islands, atoms also pass straight between those and the solids, which can speed etching as well as growth, though a step's values are a lone adatom's. Other atoms first have to leave theirs.", "simulation": "Our own mean-field rate equations, with 15 sites a nm² and nothing fitted to measurements, ran from the clean face for up to 100 cycles. Residues can go on building up for thousands, so even a growth that isn't marked as still changing may later fall, or stop. By-products never return, one with a metal, Si or B but no C or H leaves no faster than its vapour pressure in that functional allows (where it isn't also a reactant, and the calculated solids and 100 Pa of O2 can make it up; RPBE's is often many powers of ten above the others', and can give false etching), and the face keeps its structure. In a cycle, residues stay on top and block the face, and a solid that their chemical potentials favour is only noted. The precursor was also run by itself, on the steps that all its cycles on this face share, and once more with its metal's carbides, nitrides, oxides and phosphides free to grow and one atomic layer of the film within reach. Any carbon of its own can also become graphite, with no barrier, in a third such run, and in no other. In those three its own O, and its N except on a nitride, are crowded as its other fragments are. No other solid has a surface of its own, so the model can miss the growth of an oxide that ends a real window. The cycles ended sooner only where they repeated exactly, or were very slow to integrate. Any others are marked as still changing if their deposit varied by over 5% plus 0.005 atoms a nm² in the last 30, unless they swing. A swing's mean can depend on the time steps. The metal and each calculated compound of the film's two elements can grow, with no barrier to nucleation or to mixing, though a bare metal atom reaches a compound only through its pure solid, and one atomic layer of the earlier film can react in each cycle, or in the whole of a reactant's run by itself. Many windows rest on that depth. Si or B that nothing takes up stays adsorbed, so its dose limits itself by assumption. Bare foreign adatoms that are under 1e-20 a site name no solid, unless the face also holds islands of them, or bare carbon chains.", "crowding": "A fragment's binding weakens as in DFT's layers of it, or of one with the same two or more atoms other than H, and steeply beyond the densest, which a small cell can make too sharp for a large ligand. Any other, and NH3, is raised by the layer's spreading pressure times its van der Waals footprint, and if it's volatile by at most its binding. Any attraction in DFT's layers is left out, unless single atoms gather into islands. A gas with a calculated vapour pressure counts as volatile above 1e-4 Pa, a sharp switch that can itself start or stop the growth. Only this cycle's own layers lend their curves, so another cycle on this face may crowd the same fragment differently. A molecule that may lie on top of the layer takes almost no room, so one that evaporates slowly can pile up past a layer. A metal complex's saddle is raised as its reactants are, and any other by the mean of its two sides. There are no hydrogen bonds between unlike species, so NH3 and H2O are hindered too much. In 5678 of our rev-vdW-DF2 calculations of a fragment or a saddle in a layer of another, made after this rule was chosen, the mean rise was 0.52 eV, and 0.80 eV by this rule, whose mean error was 0.50 eV (77% of the rises' mean size). 40% of those layers were of O, CO, Cl or F, and 75% on pure metals. A full layer can jam, since a step's products need their whole size in it, which can give a false lack of growth. Growth can be very sensitive to those sizes: making one residue 7% smaller cut one cycle's a hundredfold, and giving fragments that differ only in H their own sizes, in place of one, moved some onsets by over 200 K, in several functionals alike. The model also assumes that H crowds only H, that bare metal atoms crowd only each other, that a co-reactant's own O, N, halogen, Si, B, Al or Zn species crowd only each other (but for O beside a halide or oxide precursor), and that all the rest crowd each other. In DFT's layers those groups do crowd each other. The assumption stands in for a real layer's defects and for reactions on top of it, so the groups' amounts can add up to more than a real face holds. One further run has a single group. Where a layer was calculated in two cells, and its lone fragment binds more strongly in the wider one than in the narrower, that gain is left out, as is any smaller repulsion."}, "checks_against_measurements": ["This model missed our pass mark against published processes (70% of each outcome right, and temperatures within 50 K, better than guessing their median and 75% in order). So did an earlier version, whose cases guided its changes. It ran at its own doses, on flat faces, and is fitted to no case, but wasn't built blind to any. Growth counted, self-limited or not, at any temperature that the paper tried, unless one foreign solid stayed favoured. The figures are rev-vdW-DF2's. Its new cases are too few for a pass. Of 6 processes that grew the metal, it grew it in 3, but all of those are just old cases with one more dose. In 6 that grew an oxide or a nitride, it grew no metal, but nothing else either. For 7 precursors, its temperatures of decomposition were a mean 219 K from the published ones (42% of the absolute temperature; +162 K with its sign), or 120 K (23%; +40 K) if their carbon can become graphite, against 85 K for guessing their median. Many of the published ones are only upper bounds, and one is disputed. On the old cases, which are no test of the changes, it grew the metal in 19 of the 24 that did (RPBE in 4, and rev-vdW-DF2 in 2 if every adsorbate crowds every other), and wrongly in 3 of the 11 that didn't. It was off by 78 K (16%; +58 K) in 18 lowest reported temperatures of growth, against 47 K for guessing, and by 267 K (50%; +255 K) in 8 of decomposition, or 126 K (24%; +37 K) with graphite, against 86 K. Temperatures outside 50 to 650 °C count as those ends, and without graphite 9 of the 15 precursors didn't decompose below 650 °C. Most of the processes that grew the metal burn the ligands of Ru, Rh or Ir, and none confirms the model's growth from a chloride, or of a silicide or an aluminide.", "The model also missed our pass mark on published processes for Co, Cu, Ni, Pt, W and four nitrides, with no silicide or aluminide among them. They were listed beforehand, but the model was then changed after runs on closely related cycles, and a few weren't calculated. In rev-vdW-DF2 it grew the metal in 13 of 15 that did (7 if every adsorbate crowds every other, and 4 in RPBE), though two of those were only a Cu precursor's own decomposition. The count stayed at 13 until more of nitrogen's steps were added, which made it 14, but that came after these results had been seen, so the gain is no test. It grew the metal in just 2 of 12 more that had been set aside as poorer tests. It grew a conducting nitride in 2 of 10 that did, and only from 450 °C. Of 28 that gave an oxide, another nitride or nothing, it wrongly grew the conductor in 11 (4 with that crowding), and nothing in 14. With O₂ or O₃ as the only co-reactant, all 12 processes of Co, Cu, Ni and W really gave oxides, but it gave the metal in 7. It was off by a mean 122 K (23% of the absolute temperature; +89 K with its sign) in 11 lowest reported temperatures of growth, most of all on the nitrides, against 79 K for guessing their median. In 11 temperatures of decomposition, many only bounds and none on Cu or Ni, it was off by 264 K (51%; +264 K), or 135 K (26%; +84 K) with graphite, against 66 K. Those figures count as 650 °C the 2 that didn't grow below that, and the 7 that didn't decompose (1 with graphite).", "Against the tabulated enthalpies of 26 whole reactions of 12 precursors (halides, carbonyls and RuO₄), for each molecule of precursor, the mean absolute error was 1.57 eV (47% of the mean size) in rev-vdW-DF2, 1.59 (47%) in r²SCAN+rVV10, 1.94 (57%) in optB88-vdW and 1.76 (52%) in RPBE. Every one was too far uphill in every method, so the methods' spread doesn't show this error. VASP repeated three of them in all but RPBE, and was a further 0.05 to 0.36 eV uphill (2% to 13% of the error). In rev-vdW-DF2, 93 differences between them of over 0.3 eV (5.1 on average) were 15% off, and 95% had the right sign. So rev-vdW-DF2 missed our pass mark (0.5 eV and 15%). For 3 that burn two precursors' ligands, the mean absolute error was 5.53 eV (8.9% of the mean size) in rev-vdW-DF2, 4.46 (7.1%) in r²SCAN+rVV10, 5.67 (9.1%) in optB88-vdW and 4.88 (7.8%) in RPBE. So rev-vdW-DF2 missed our pass mark (the same).", "Against 15 barriers of small molecules on Ru, Rh, Ir and NiAl, derived from measurements (three are those of functionals that match molecular beams, one of them RPBE), the mean absolute error was 0.41 eV (46% of the mean size) in rev-vdW-DF2, 0.50 (55%) in r²SCAN+rVV10, 0.35 (39%) in optB88-vdW and 0.16 (18%) in RPBE. On average rev-vdW-DF2 put the 7 from the gas 0.56 eV (77%) too low, the 5 splittings on the surface 0.29 eV (31%) too low and the 3 recombinations 0.28 eV (22%) too high. In rev-vdW-DF2, 29 differences between them of over 0.2 eV (0.87 on average) were 58% off, and 86% had the right sign. So rev-vdW-DF2 missed our pass mark (0.2 eV and 25%, with differences under 50% off and 85% right in sign). RPBE met it. Trends between faces are barely tested. No measured case had a halogen, a precursor or a large ligand, or was on Mo or a silicide.", "Against 9 binding energies of H, O and small molecules on Ru, Rh and Ir, derived from measurements, the mean absolute error was 0.33 eV (29% of the mean size) in rev-vdW-DF2, 0.49 (43%) in r²SCAN+rVV10, 0.33 (29%) in optB88-vdW and 0.29 (25%) in RPBE. In rev-vdW-DF2, all of them were too strong. RPBE's error is mostly that of NH₃ and two alkanes, which it binds too weakly or not at all. In rev-vdW-DF2, 7 differences between them of over 0.2 eV (0.61 on average) were 25% off, and 100% had the right sign. So rev-vdW-DF2 missed our pass mark (0.2 eV and 25%, with differences under 50% off and 85% right in sign). Trends between faces are barely tested. No measured case had a halogen, a precursor or a large ligand, or was on Mo or a compound."], "this_network": {"fragments": 77, "steps": {"with a saddle": 110, "with no saddle on their lowest proposed path": 3, "with an estimated top": 4, "dropped, since a fragment of theirs falls apart by itself": 2}, "layers": 17}, "how_steps_are_given": "Each functional's list is the reaction energy and the barrier (electronic, in eV), and log10 of the rate constant per second at 200, 300 and 400 °C. All are for the bare face, and count from reactants that lie apart, so crowding changes them. A rate is the constant times each reactant's coverage, and a landing's is for one site at its dose's pressure. The bonds and the prefactor are rev-vdW-DF2's, and the prefactor goes with the electronic barrier at 300 °C. The lists of fastest steps rank only scissions, chosen transfers and desorption, and not additions or most other reverse steps, which may be faster.", "cycle": {"simulation": "rev-vdW-DF2's at 400 °C", "outcome": "self-limited growth, with solid C favoured", "its last cycle's balance for each Co atom, to two figures, without traces but with side reactions, which an endless supply of gas can make huge": "Co(CH2CHCH2)(CO)3(g) + Si2Cl6(g) + 3.1 H2(g) → 0.98 CoSi2(s) + 1.1 C2H2(g) + 3 CO(g) + 0.075 CH3(g) + 0.62 CH4(g) + 6 HCl(g)", "route": "One closed route along that cycle's net flows, for one unit of CoSi2. Others run beside it, so its net reaction needn't be the balance.", "net": {"reaction": "Co(CH2CHCH2)(CO)3(g) + Si2Cl6(g) + 2 H2(g) → CoSi2(s) + 3/2 C2H2(g) + 3 CO(g) + 6 HCl(g)", "electronic energy, and free energy at 200, 300 and 400 °C with each gas at 1 bar, in eV": {"rev-vdW-DF2": [8.91, 3.94, 3.01, 2.09], "r²SCAN+rVV10": [9.44, 4.47, 3.54, 2.62], "optB88-vdW": [9.25, 4.27, 3.34, 2.42], "RPBE": [8.1, 3.12, 2.19, 1.27]}, "agreement": "The functionals agree on the sign at 300 °C, where they differ by up to 1.35 eV, or 45% of its mean size.", "by_other_methods": {"about": "Enthalpy at 298 K, partly from measurement. The gases and the solid's free atoms are in each method, in Gaussians, with rev-vdW-DF2's vibrations. The atoms condense by their elements' measured enthalpies of sublimation (CRC Handbook, 2000), and a compound forms from its elements in rev-vdW-DF2. It has no spin–orbit coupling, whose lowering of a heavy atom would put deposition further downhill. No rate or simulation uses it. Against the tabulated enthalpies of 12 reductions of gaseous halides and oxides by H₂, the mean absolute error was 0.46 eV (20% of the mean size) in ωB97M-V, 0.55 (23%) in ωB97M(2) and 0.35 (15%) in CCSD(T). So ωB97M-V missed our pass mark (0.5 eV and 15%). On the 26 reactions by which the slabs' methods were checked, the mean absolute error was 0.72 eV (21% of the mean size) in ωB97M-V, 0.85 (25%) in ωB97M(2) and 0.32 (9.4%) in CCSD(T). On the 3 that burn ligands, the mean absolute error was 1.68 eV (2.7% of the mean size) in ωB97M-V, 1.68 (2.7%) in ωB97M(2) and 0.32 (2.1%) in CCSD(T) (on the 1 that gave a value). No scored case had Rh or Ir. The double hybrid ωB97M(2) can break down on Ni and Co complexes: it gives 4.0 eV for Ni(CO)4 → Ni + 4 CO, over twice CCSD(T)'s 1.9. No scored case had Co.", "enthalpy_at_25_°C_eV": {"ωB97M-V": 6.07, "ωB97M(2)": 9.58}}}, "doses": [{"dose": "Co(CH2CHCH2)(CO)3", "sum": "Co(CH2CHCH2)(CO)3(g) → Co* + CHCHCH* + 3 CO(g) + H2(g)", "steps": [{"step": "Co(CH2CHCH2)(CO)3(g) → Co(CH2CHCH2)(CO)3*", "rev-vdW-DF2": [-0.53, 0.0, 3.8, 3.7, 3.4], "r²SCAN+rVV10": [-0.64, 0.0, 3.8, 3.7, 3.7], "optB88-vdW": [-0.67, 0.0, 3.8, 3.7, 3.7], "RPBE": [0.31, 0.31, -4.2, -3.4, -2.8]}, {"step": "Co(CH2CHCH2)(CO)3* → Co(CO)3* + CH2CHCH2*", "note": "Its top isn't a converged saddle, but is held where a learned potential's was. In DFT further bonds parted beyond its top.", "rev-vdW-DF2": [-2.6, 0.1, 11.2, 11.4, 11.5], "r²SCAN+rVV10": [-3.02, 0.14, 10.8, 11.0, 11.2], "optB88-vdW": [-2.37, 0.09, 11.3, 11.4, 11.6], "RPBE": [-2.06, 0.0, 12.2, 12.2, 12.2], "log10_prefactor": 12.3}, {"step": "Co(CO)3* → Co(CO)2* + CO*", "rev-vdW-DF2": [-0.3, 0.31, 9.8, 10.4, 10.8], "r²SCAN+rVV10": [-0.3, 0.44, 8.4, 9.2, 9.7], "optB88-vdW": [-0.36, 0.28, 10.1, 10.6, 10.9], "RPBE": [-0.39, 0.3, 9.9, 10.4, 10.8], "bonds_at_the_saddle": "Co–C 2.16 Å", "log10_prefactor": 13.1}, {"step": "Co(CO)2* → Co(CO)* + CO*", "note": "Its lowest proposed path had no saddle. Any further barrier is the height of a pose on that path over the lowest one.", "rev-vdW-DF2": [-1.37, 0.12, 12.2, 12.5, 12.7], "r²SCAN+rVV10": [-1.51, 0.19, 11.4, 11.8, 12.1], "optB88-vdW": [-1.23, 0.22, 11.1, 11.6, 11.9], "RPBE": [-1.32, 0.22, 11.1, 11.6, 12.0], "log10_prefactor": 13.5}, {"step": "CH2CHCH2* → CH2CHCH* + H*", "rev-vdW-DF2": [-0.18, 0.66, 6.3, 7.4, 8.2], "r²SCAN+rVV10": [-0.31, 0.62, 6.8, 7.8, 8.5], "optB88-vdW": [-0.17, 0.7, 5.9, 7.0, 7.9], "RPBE": [-0.08, 0.73, 5.6, 6.8, 7.7], "bonds_at_the_saddle": "C–H 1.18 Å", "log10_prefactor": 13.2}, {"step": "CH2CHCH* → CHCHCH* + H*", "rev-vdW-DF2": [-0.37, 5.2, 6.7, 7.7], "r²SCAN+rVV10": [-0.55, 0.87, 5.4, 6.8, 7.8], "optB88-vdW": [-0.32, 0.97, 4.4, 6.0, 7.1], "RPBE": [-0.28, 0.92, 4.9, 6.4, 7.5], "bonds_at_the_saddle": "C–H 1.77 Å", "log10_prefactor": 14.5}, {"step": "Co(CO)* → Co* + CO*", "rev-vdW-DF2": [-0.18, 0.56, 6.8, 7.8, 8.5], "r²SCAN+rVV10": [-0.1, 0.66, 5.8, 7.0, 7.8], "optB88-vdW": [-0.23, 0.59, 6.5, 7.6, 8.3], "RPBE": [-0.23, 0.62, 6.2, 7.3, 8.1], "bonds_at_the_saddle": "Co–C 2.11 Å", "log10_prefactor": 12.7}, {"step": "CO* → CO(g)", "times": "3", "rev-vdW-DF2": [1.72, 1.72, -1.8, 1.2, 3.3], "r²SCAN+rVV10": [1.85, 1.85, -3.2, 0.1, 2.4], "optB88-vdW": [1.71, 1.71, -1.7, 1.3, 3.4], "RPBE": [1.39, 1.39, 1.7, 4.1, 5.8], "log10_prefactor": 16.3}, {"step": "2 H* → H2*", "rev-vdW-DF2": [0.13, 0.34, 10.7, 11.4, 11.8], "r²SCAN+rVV10": [0.29, 0.49, 9.2, 10.1, 10.7], "optB88-vdW": [0.09, 0.34, 10.7, 11.4, 11.8], "RPBE": [0.07, 0.31, 11.1, 11.7, 12.1], "bonds_at_the_saddle": "H–H 1.38 Å", "log10_prefactor": 14.4}, {"step": "H2* → H2(g)", "rev-vdW-DF2": [0.39, 0.39, 11.3, 11.8, 12.2], "r²SCAN+rVV10": [0.52, 0.52, 9.9, 10.7, 11.2], "optB88-vdW": [0.36, 0.36, 11.6, 12.1, 12.4], "RPBE": [0.22, 0.22, 13.0, 13.1, 13.1], "log10_prefactor": 15.3}]}, {"dose": "Si2Cl6", "sum": "Co* + Si2Cl6(g) + 6 Si* → CoSi2(s) + 6 SiCl*", "steps": [{"step": "Si2Cl6(g) → Si2Cl6*", "rev-vdW-DF2": [-0.58, 0.0, 4.7, 4.7, 4.6], "r²SCAN+rVV10": [-0.68, 0.0, 4.7, 4.7, 4.6], "optB88-vdW": [-0.75, 0.0, 4.7, 4.7, 4.6], "RPBE": [0.61, 0.61, -6.4, -5.1, -4.1]}, {"step": "Si2Cl6* → 2 SiCl3*", "note": "Its top is the highest of several saddles.", "rev-vdW-DF2": [-1.6, 0.36, 8.3, 9.0, 9.4], "r²SCAN+rVV10": [-1.75, 0.44, 7.5, 8.3, 8.8], "optB88-vdW": [-1.42, 0.42, 7.7, 8.4, 9.0], "RPBE": [-1.22, 0.67, 5.0, 6.2, 7.1], "bonds_at_the_saddle": "Si–Si 2.40 Å", "log10_prefactor": 12.1}, {"step": "SiCl3* → SiCl2* + Cl*", "times": "2", "rev-vdW-DF2": [-0.01, 0.15, 10.9, 11.2, 11.4], "r²SCAN+rVV10": [-0.1, 0.13, 11.2, 11.4, 11.6], "optB88-vdW": [0.0, 0.17, 10.6, 11.0, 11.2], "RPBE": [0.01, 0.17, 10.6, 11.0, 11.2], "bonds_at_the_saddle": "Cl–Si 2.56 Å", "log10_prefactor": 12.5}, {"step": "SiCl2* → SiCl* + Cl*", "times": "2", "rev-vdW-DF2": [-0.48, 0.34, 9.2, 9.9, 10.3], "r²SCAN+rVV10": [-0.7, 0.31, 9.6, 10.1, 10.5], "optB88-vdW": [-0.32, 0.47, 7.9, 8.7, 9.3], "RPBE": [-0.48, 0.35, 9.2, 9.8, 10.2], "bonds_at_the_saddle": "Si–Cl 2.61 Å", "log10_prefactor": 12.8}, {"step": "Cl* + Si* → SiCl*", "times": "4", "rev-vdW-DF2": [-0.43, 0.52, 7.6, 8.6, 9.2], "r²SCAN+rVV10": [-0.47, 0.76, 5.0, 6.4, 7.4], "optB88-vdW": [-0.31, 0.54, 7.4, 8.4, 9.1], "RPBE": [-0.6, 0.61, 6.7, 7.8, 8.6], "bonds_at_the_saddle": "Si–Cl 2.77 Å", "log10_prefactor": 13.1}, {"step": "Co* → Co(s)", "reaction_energy_eV": {"rev-vdW-DF2": 1.18, "r²SCAN+rVV10": 1.08, "optB88-vdW": 1.07, "RPBE": 1.26}}, {"step": "1/2 Co(s) + Si* → 1/2 CoSi2(s)", "times": "2", "reaction_energy_eV": {"rev-vdW-DF2": -0.68, "r²SCAN+rVV10": -0.55, "optB88-vdW": -0.61, "RPBE": -0.56}}]}, {"dose": "H2", "sum": "CHCHCH* + 3 H2(g) + 6 SiCl* → 3/2 C2H2(g) + 6 HCl(g) + 6 Si*", "steps": [{"step": "CHCHCH* → C2H2* + CH*", "times": "1/2", "rev-vdW-DF2": [0.79, 2.21, -8.9, -5.0, -2.2], "r²SCAN+rVV10": [0.64, 2.32, -10.1, -5.9, -3.0], "optB88-vdW": [0.81, 2.2, -8.8, -4.9, -2.1], "RPBE": [0.76, 2.24, -9.2, -5.2, -2.4], "bonds_at_the_saddle": "C–C 2.43 Å", "log10_prefactor": 14.5}, {"step": "H2(g) → H2*", "times": "3", "rev-vdW-DF2": [-0.39, 0.0, 5.8, 5.7, 5.7], "r²SCAN+rVV10": [-0.52, 0.0, 5.8, 5.7, 5.7], "optB88-vdW": [-0.36, 0.0, 5.8, 5.7, 5.7], "RPBE": [-0.22, 0.0, 5.7, 5.5, 5.3]}, {"step": "SiCl* → Cl* + Si*", "times": "6", "rev-vdW-DF2": [0.43, 0.95, 2.8, 4.5, 5.8], "r²SCAN+rVV10": [0.47, 1.23, -0.3, 2.0, 3.6], "optB88-vdW": [0.31, 0.86, 3.8, 5.4, 6.5], "RPBE": [0.6, 1.21, 0.0, 2.2, 3.8], "bonds_at_the_saddle": "Si–Cl 2.77 Å", "log10_prefactor": 12.9}, {"step": "H2* → 2 H*", "times": "3", "rev-vdW-DF2": [-0.13, 0.21, 12.0, 12.3, 12.5], "r²SCAN+rVV10": [-0.29, 0.2, 12.2, 12.5, 12.7], "optB88-vdW": [-0.09, 0.25, 11.7, 12.0, 12.3], "RPBE": [-0.07, 0.24, 11.8, 12.1, 12.3], "bonds_at_the_saddle": "H–H 1.38 Å", "log10_prefactor": 14.2}, {"step": "CHCHCH* + H* → CH2CHCH*", "times": "1/2", "rev-vdW-DF2": [0.37, 0.6, 2.9, 4.6], "r²SCAN+rVV10": [0.55, 1.42, -1.2, 1.5, 3.3], "optB88-vdW": [0.32, 1.29, 0.2, 2.6, 4.3], "RPBE": [0.28, 1.2, 1.2, 3.4, 5.0], "bonds_at_the_saddle": "C–H 1.77 Å", "log10_prefactor": 13.9}, {"step": "CH2CHCH* → C2H2* + CH2*", "times": "1/2", "rev-vdW-DF2": [0.01, 1.23, 0.6, 2.8, 4.3], "r²SCAN+rVV10": [-0.13, 1.18, 1.1, 3.2, 4.7], "optB88-vdW": [0.0, 1.28, 0.0, 2.3, 4.0], "RPBE": [0.04, 1.29, -0.1, 2.2, 3.9], "bonds_at_the_saddle": "C–C 2.10 Å", "log10_prefactor": 13.6}, {"step": "CH2* + CH* → CH2CH*", "times": "1/2", "rev-vdW-DF2": [0.04, 1.2, 0.1, 2.3, 3.9], "r²SCAN+rVV10": [0.27, 1.44, -2.5, 0.2, 2.1], "optB88-vdW": [0.04, 1.18, 0.2, 2.5, 4.0], "RPBE": [0.04, 1.23, -0.3, 2.0, 3.6], "bonds_at_the_saddle": "C–C 2.06 Å", "log10_prefactor": 12.9}, {"step": "CH2CH* → C2H2* + H*", "times": "1/2", "rev-vdW-DF2": [0.11, 0.73, 6.2, 7.4, 8.2], "r²SCAN+rVV10": [-0.11, 0.63, 7.3, 8.2, 8.9], "optB88-vdW": [0.18, 0.81, 5.3, 6.6, 7.5], "RPBE": [0.22, 0.8, 5.4, 6.7, 7.6], "bonds_at_the_saddle": "C–H 1.45 Å", "log10_prefactor": 13.8}, {"step": "C2H2* → C2H2(g)", "times": "3/2", "rev-vdW-DF2": [2.65, 2.65, -10.1, -5.3, -2.0], "r²SCAN+rVV10": [3.03, 3.03, -14.1, -8.6, -4.8], "optB88-vdW": [2.56, 2.56, -9.1, -4.5, -1.3], "RPBE": [2.01, 2.01, -3.2, 0.3, 2.8], "log10_prefactor": 18.0}, {"step": "Cl* + H* → HCl*", "times": "6", "rev-vdW-DF2": [1.09, 1.17, 1.6, 3.7, 5.1], "r²SCAN+rVV10": [1.31, 1.41, -1.0, 1.5, 3.3], "optB88-vdW": [1.06, 1.15, 1.7, 3.8, 5.2], "RPBE": [0.92, 1.01, 3.2, 5.0, 6.3], "bonds_at_the_saddle": "Cl–H 1.47 Å", "log10_prefactor": 13.9}, {"step": "HCl* → HCl(g)", "times": "6", "rev-vdW-DF2": [0.28, 0.28, 11.7, 12.0, 12.2], "r²SCAN+rVV10": [0.34, 0.34, 10.9, 11.4, 11.7], "optB88-vdW": [0.31, 0.31, 11.3, 11.7, 12.0], "RPBE": [-0.08, 0.0, 13.0, 13.1, 13.1], "log10_prefactor": 14.4}]}]}, "competing_reactions": {"fastest_steps_of_each_reactant_and_ligand": {"Co(CH2CHCH2)(CO)3*": [{"step": "Co(CH2CHCH2)(CO)3* → Co(CH2CHCH2)(CO)3(g)", "rev-vdW-DF2": [0.53, 0.53, 12.1, 12.9, 13.1], "r²SCAN+rVV10": [0.64, 0.64, 10.9, 11.9, 12.6], "optB88-vdW": [0.67, 0.67, 10.6, 11.6, 12.4], "RPBE": [-0.31, 0.0, 13.0, 13.1, 13.1], "log10_prefactor": 17.6}, {"step": "Co(CH2CHCH2)(CO)3* → Co(CO)3* + CH2CHCH2*", "values": "as above"}, {"step": "Co(CH2CHCH2)(CO)3* → Co(CH2CHCH)(CO)3* + H*", "rev-vdW-DF2": [-1.52, 0.1, 11.2, 11.1, 11.0], "r²SCAN+rVV10": [-2.07, 0.0, 13.0, 13.1, 13.0], "optB88-vdW": [0.36, 8.4, 8.8, 9.1], "RPBE": [-0.62, 1.09, 0.7, 2.4, 3.7], "bonds_at_the_saddle": "C–H 1.69 Å", "log10_prefactor": 12.0}], "Si2Cl6*": [{"step": "Si2Cl6* → Si2Cl6(g)", "rev-vdW-DF2": [0.58, 0.58, 11.5, 12.4, 12.9], "r²SCAN+rVV10": [0.68, 0.68, 10.5, 11.5, 12.2], "optB88-vdW": [0.75, 0.75, 9.7, 10.9, 11.7], "RPBE": [-0.61, 0.0, 13.0, 13.1, 13.1], "log10_prefactor": 17.5}, {"step": "Si2Cl6* → SiCl2SiCl3* + Cl*", "note": "Its top is the highest of several saddles.", "rev-vdW-DF2": [-1.22, 0.36, 8.4, 9.0, 9.5], "r²SCAN+rVV10": [-1.34, 0.43, 7.6, 8.4, 8.9], "optB88-vdW": [-1.11, 0.42, 7.8, 8.5, 9.1], "RPBE": [-0.83, 0.66, 5.2, 6.4, 7.2], "bonds_at_the_saddle": "Cl–Si 2.17 Å", "log10_prefactor": 12.2}, {"step": "Si2Cl6* → 2 SiCl3*", "values": "as above"}], "H2*": [{"step": "H2* → 2 H*", "values": "as above"}, {"step": "H2* → H2(g)", "values": "as above"}], "CH2CHCH2*": [{"step": "CH2CHCH2* → CH2CHCH* + H*", "values": "as above"}], "CO*": [{"step": "CO* → CO(g)", "values": "as above"}, {"step": "CO* → C* + O*", "rev-vdW-DF2": [-0.12, 2.06, -9.5, -5.8, -3.2], "r²SCAN+rVV10": [-0.36, 2.14, -10.3, -6.5, -3.8], "optB88-vdW": [-0.15, 2.07, -9.5, -5.8, -3.2], "RPBE": [0.16, 2.39, -13.0, -8.6, -5.6], "bonds_at_the_saddle": "C–O 1.78 Å", "log10_prefactor": 12.4}]}, "the_precursor_alone": {"about": "One dose and purge of the precursor on the clean face at 400 °C, in rev-vdW-DF2's simulation.", "gases_given_off_less_taken_up_per_nm2": {"CO(g)": 11, "H2(g)": 3.6, "Co(CH2CHCH2)(CO)3(g)": -3.6, "C2H2(g)": 0.0073}, "left_on_each_nm2": {"Si*": 5.1, "Co*": 4.0, "CHCHCH*": 3.6}, "one_of_its_routes": "Co(CH2CHCH2)(CO)3(g) → Co* + CHCHCH* + 3 CO(g) + H2(g)", "steps": [{"step": "Co(CH2CHCH2)(CO)3(g) → Co(CH2CHCH2)(CO)3*", "values": "as above"}, {"step": "Co(CH2CHCH2)(CO)3* → Co(CO)3* + CH2CHCH2*", "values": "as above"}, {"step": "Co(CO)3* → Co(CO)2* + CO*", "values": "as above"}, {"step": "Co(CO)2* → Co(CO)* + CO*", "values": "as above"}, {"step": "CH2CHCH2* → CH2CHCH* + H*", "values": "as above"}, {"step": "CH2CHCH* → CHCHCH* + H*", "values": "as above"}, {"step": "Co(CO)* → Co* + CO*", "values": "as above"}, {"step": "CO* → CO(g)", "times": "3", "values": "as above"}, {"step": "2 H* → H2*", "values": "as above"}, {"step": "H2* → H2(g)", "values": "as above"}]}, "by_thermodynamics": {"about": "Each reactant's most favourable overall reaction by itself or with the film, whatever its rate, among the calculated solids and this network's gases, by rev-vdW-DF2's free energy at 300 °C.", "Co(CH2CHCH2)(CO)3": {"reaction": "17/2 CoSi2(s) + Co(CH2CHCH2)(CO)3(g) → 19/2 CoSi(s) + 3/2 SiO2(s) + 6 SiC(s) + 5/2 H2(g)", "electronic energy, and free energy at 200, 300 and 400 °C with each gas at 1 bar, in eV": {"rev-vdW-DF2": [-11.69, -11.76, -11.69, -11.6], "r²SCAN+rVV10": [-12.51, -12.58, -12.5, -12.42], "optB88-vdW": [-12.02, -12.09, -12.01, -11.93], "RPBE": [-8.55, -8.62, -8.55, -8.46]}, "agreement": "The functionals agree on the sign at 300 °C, where they differ by up to 3.95 eV, or 35% of its mean size."}, "Si2Cl6": {"reaction": "Si2Cl6(g) → 1/2 Si(s) + 3/2 SiCl4(g)", "electronic energy, and free energy at 200, 300 and 400 °C with each gas at 1 bar, in eV": {"rev-vdW-DF2": [-0.11, -0.37, -0.41, -0.46], "r²SCAN+rVV10": [-0.16, -0.42, -0.46, -0.51], "optB88-vdW": [-0.07, -0.33, -0.38, -0.42], "RPBE": [-0.11, -0.38, -0.42, -0.47]}, "agreement": "The functionals agree on the sign at 300 °C, where they differ by up to 0.08 eV, or 19% of its mean size."}, "H2": "none"}, "decomposition_in_the_gas": {"method": "Single points in Gaussian bases in our DFT code, on PBE0-D3(BJ) structures, for the single steps that a search with the learned potential OrbMol-v2 found likeliest. Saddles have transition-state theory's rates, and bonds that break without one a ceiling, from rejoining at every collision. The rates are for 10 Pa of the vapour in 100 Pa of N2, and are forward ones alone, so less is lost where the products rejoin. Surfaces, chains and routes of several steps aren't counted, and can be far faster. Against 5 measured rates of silanes' and aluminium alkyls' eliminations at high pressure, the rates were off by a mean factor of 18.1 in ωB97M-V, 19.8 in PBE0-D3(BJ) and 86.0 in r²SCAN-D4. As free-energy barriers, in ωB97M-V, 8 differences between them of over 0.2 eV (0.68 on average) were 29% off, and 100% had the right sign. So ωB97M-V missed our pass mark (tenfold, with differences under 50% off and 85% right in sign). No transition metal's rate was checked, nor the slowing at low pressure. These rates aren't in the simulation.", "Co(CH2CHCH2)(CO)3": {"fastest_at_400_°C": "Co(CH2CHCH2)(CO)3 → Co(CH2CHCH2)(CO)2 + CO", "log10 of a ceiling on the calculated channels' forward rate per second at 200, 300 and 400 °C": {"ωB97M-V": [5.6, 6.3, 6.6], "PBE0-D3(BJ)": [4.8, 5.8, 6.3], "r²SCAN-D4": [3.1, 4.9, 5.8], "ωB97M(2)": [0.8, 3.6, 5.1], "CCSD(T)": [4.6, 5.7, 6.3]}}, "Si2Cl6": {"fastest_at_400_°C": "Si2Cl6 → SiCl4 + SiCl2", "log10 of the calculated channels' forward rate per second at 200, 300 and 400 °C": {"ωB97M-V": [-7.2, -3.5, -1.0], "PBE0-D3(BJ)": [-7.7, -3.9, -1.3], "r²SCAN-D4": [-7.7, -4.0, -1.3], "ωB97M(2)": [-8.3, -4.4, -1.7], "CCSD(T)": [-8.8, -4.8, -2.1]}}, "H2": {"fastest_at_400_°C": "H2 → 2 H", "log10 of a ceiling on the calculated channels' forward rate per second at 200, 300 and 400 °C": {"ωB97M-V": [-39.8, -31.6, -25.8], "PBE0-D3(BJ)": [-38.0, -30.1, -24.5], "r²SCAN-D4": [-39.4, -31.3, -25.6], "ωB97M(2)": [-39.8, -31.6, -25.8], "CCSD(T)": [-40.2, -31.9, -26.1]}}}}, "simulated_growth": {"about": "Simulated every 25 °C. Growth is the metal's atoms a nm² in the last cycle, and counts from 0.15. It's unlimited, as in chemical vapour deposition, if it's over 30 or if a dose of the precursor by itself still deposits over a quarter as much after 200 to 1,900 s of it, on the shared steps, which lack any traps or routes that this cycle's add. That deposit may then still be changing, by tenfold or more. What one reactant deposits otherwise is named at about that share, and etching is a net loss of the metal. Such rates assume an endless supply of gas. Self-limited growth needn't be saturated, since the cycle may clear the residues that stop a reactant by itself. A window is where growth is self-limited, the metal's share of the deposit is within 9 at.% of the film's, the precursor doesn't go on depositing with its residues, and no foreign solid is named. One is named only if it's favoured at the end of every dose (in unlimited growth, of the precursor's), among the elements and the incomplete set of compounds, nearly all binary, that were calculated. The face also has to hold over one atom a nm² of each of its foreign elements, even if only in whole ligands, so a solid may be favoured within a window too. Of several, the one that gains most for each of its atoms is named, though another may be more stable. All four functionals put every checked deposition from a halide, a carbonyl or RuO4 too far uphill, by about half of its enthalpy's mean size, so a lack of growth, or etching, may be false even where they agree.", "doubt": "The precursor's carbon has no sink in the model's main runs, so any that stays shuts the face, and limits the growth by assumption. A lack of deposition by the precursor alone, or a window's upper end, is therefore no sign that it's stable. In the other limit, if its carbon can also become graphite with no barrier, which may be too easy, the precursor alone first goes on depositing at 475 °C in rev-vdW-DF2. Only bare C atoms and chains become graphite, so any other fragments can jam the face, and delay that by over 100 K.", "rev-vdW-DF2": {"outcomes": {"50 to 175 °C": "no growth of CoSi2", "200 to 350 °C": "no growth of CoSi2, with solid C favoured", "375 to 425 °C": "self-limited growth, with solid C favoured", "450 to 475 °C": "self-limited growth, off the film's composition, with solid C favoured", "500 to 650 °C": "self-limited growth, off the film's composition"}, "°C": [100, 150, 200, 250, 300, 350, 400], "Co in a cycle": [0, 0, 0.0097, 0.017, 0.031, 0.075, 0.31], "Si in a cycle": [0, 0, 0.0098, 0.02, 0.062, 0.15, 0.62], "Co from the precursor alone, with no sink for its carbon": [0, 0, 0, 0, 0, 0, 0], "Co from the precursor alone, if its residues can form solids, and its carbon graphite, with no barrier": [0, 0, 0, 0, 0, 0, 0], "still_changing_in_the_last_cycle": "50 to 100 and 225 to 250 °C", "earlier_cycles_that_did_grow_where_the_last_doesn't,_if_ten_or_more": {"100 °C": 11, "125 °C": 10, "325 °C": 13, "350 °C": 12}, "C left in broken ligands by its first dose": [3.6, 4.2, 6.7, 10, 10, 11, 11], "at_350_°C_where_the_cycles_give_no_growth": {"left_on_each_nm2": {"Si*": 11, "CHCHCH*": 5.0, "Co*": 2.9, "SiCl*": 1.0}, "most_limiting_step": "CH2CHCH* → C2H2* + CH2*, in the dose and purge of H2. Its barrier on the bare face is 1.23 eV. Made ten times faster both ways, it raises the growth a few cycles later from 0.075 to 0.23, the most of 24 tried that pile up no residue. Over the last 20 of 200 more cycles the mean growth is 0.28 with that haste, and 0.075 without."}}, "r²SCAN+rVV10": {"outcomes": {"50 to 200 °C": "no growth of CoSi2", "225 to 350 °C": "no growth of CoSi2, with solid SiC favoured", "375 °C": "no growth of CoSi2, with solid C favoured", "400 to 425 °C": "self-limited growth, with solid C favoured", "450 to 475 °C": "self-limited growth, off the film's composition, with solid C favoured", "500 to 650 °C": "self-limited growth, off the film's composition"}, "°C": [100, 150, 200, 250, 300, 350, 400], "Co in a cycle": [0, 0, 0.0053, 0.024, 0.038, 0.052, 0.39], "Si in a cycle": [0, 0, 0.0057, 0.023, 0.076, 0.1, 0.78], "Co from the precursor alone, with no sink for its carbon": [0, 0, 0, 0, 0, 0, 0], "Co from the precursor alone, if its residues can form solids, and its carbon graphite, with no barrier": [0, 0, 0, 0, 0, 0, 0], "earlier_cycles_that_did_grow_where_the_last_doesn't,_if_ten_or_more": {"375 °C": 17}, "C left in broken ligands by its first dose": [6.5, 8.2, 11, 14, 15, 15, 15], "at_375_°C_where_the_cycles_give_no_growth": {"left_on_each_nm2": {"Si*": 11, "CHCHCH*": 4.9, "Co*": 3.5, "SiCl*": 1.9}, "most_limiting_step": "CH2CHCH* → C2H2* + CH2*, in the dose and purge of H2. Its barrier on the bare face is 1.18 eV. Made ten times faster both ways, it raises the growth a few cycles later from 0.13 to 1.4, the most of 28 tried that pile up no residue. Over the last 20 of 200 more cycles the mean growth is 1.4 with that haste, and 0.13 without."}}, "optB88-vdW": {"outcomes": {"50 °C": "no growth of CoSi2, with solid SiO2 favoured", "75 to 125 °C": "no growth of CoSi2", "150 to 350 °C": "no growth of CoSi2, with solid C favoured", "375 °C": "self-limited growth, with solid C favoured", "400 to 475 °C": "self-limited growth, off the film's composition, with solid C favoured; a dose converts or removes nearly all of the main solid within reach, so the amounts may depend on that assumed depth", "500 °C": "self-limited growth, off the film's composition, with solid C favoured", "525 to 650 °C": "self-limited growth, off the film's composition"}, "°C": [100, 150, 200, 250, 300, 350, 400], "Co in a cycle": [0.027, 0, 0, 0.011, 0.038, 0.094, 0.87], "Si in a cycle": [0.021, -0.008, 0, 0.012, 0.076, 0.19, 0.61], "Co from the precursor alone, with no sink for its carbon": [0.0089, 0.013, 0, 0, 0, 0, 0], "Co from the precursor alone, if its residues can form solids, and its carbon graphite, with no barrier": [0.0089, 0.013, 0, 0, 0, 0, 0], "still_changing_in_the_last_cycle": "50 to 200 °C", "earlier_cycles_that_did_grow_where_the_last_doesn't,_if_ten_or_more": {"300 °C": 23, "325 °C": 17, "350 °C": 14}, "C left in broken ligands by its first dose": [3.4, 5.3, 9.8, 10, 10, 10, 11], "at_350_°C_where_the_cycles_give_no_growth": {"left_on_each_nm2": {"Si*": 10, "CHCHCH*": 5.0, "Co*": 2.7, "SiCl*": 0.67}, "most_limiting_step": "CH2CHCH* → C2H2* + CH2*, in the dose and purge of H2. Its barrier on the bare face is 1.28 eV. Made ten times faster both ways, it raises the growth a few cycles later from 0.094 to 0.2, the most of 26 tried that pile up no residue. Over the last 20 of 200 more cycles the mean growth is 0.21 with that haste, and 0.094 without."}}, "RPBE": {"outcomes": {"50 to 650 °C": "no growth of CoSi2"}, "°C": [100, 150, 200, 250, 300, 350, 400], "Co in a cycle": [0, 0, 0, 0, 0, 0, 0], "Si in a cycle": [0, 0, 0, 0, 0, 0, 0], "Co from the precursor alone, with no sink for its carbon": [0, 0, 0, 0, 0, 0, 0], "Co from the precursor alone, if its residues can form solids, and its carbon graphite, with no barrier": [0, 0, 0, 0, 0, 0, 0], "still_changing_in_the_last_cycle": "625 to 650 °C", "C left in broken ligands by its first dose": [0, 0, 0, 0, 0, 0.008, 0.014], "at_400_°C_where_the_cycles_give_no_growth": {"left_on_each_nm2": {"Si*": 10, "Co*": 4.6}, "most_limiting_step": "Co(CH2CHCH2)(CO)3* → Co(CO)3* + CH2CHCH2*, in the dose and purge of Co(CH2CHCH2)(CO)3. Its barrier on the bare face is 0.00 eV. Made ten times faster both ways, it raises the growth a few cycles later from 0.0043 to 0.021, the most of 23 tried that pile up no residue. Over the last 20 of 200 more cycles the mean growth is 0.02 with that haste, and 0.0043 without."}}, "rev-vdW-DF2, if every adsorbate crowds every other": {"50 to 100 °C": "no growth of CoSi2", "125 to 375 °C": "no growth of CoSi2, with solid C favoured", "400 to 475 °C": "no growth of CoSi2", "500 to 650 °C": "no growth of CoSi2; the precursor by itself deposits more if its residues can form Co3C (which is unstable to its elements at 300 °C, and so stands for an impure film)"}, "rev-vdW-DF2, if a metal atom can join or leave the film with one halogen, as at a kink": {"50 to 175 °C": "no growth of CoSi2", "200 to 350 °C": "no growth of CoSi2, with solid C favoured", "375 to 425 °C": "self-limited growth, with solid C favoured", "450 to 475 °C": "self-limited growth, off the film's composition, with solid C favoured", "500 to 650 °C": "self-limited growth, off the film's composition"}}, "one_simulated_cycle": {"about": "Cycle 100 of rev-vdW-DF2's simulation at 400 °C, on each nm². Only the largest amounts are given.", "doses": [{"dose": "Co(CH2CHCH2)(CO)3", "gases_given_off_less_taken_up": {"CO(g)": 0.93, "H2(g)": 0.32, "Co(CH2CHCH2)(CO)3(g)": -0.31, "C2H2(g)": 0.0082}, "left_after_its_purge": {"Si*": 12, "CHCHCH*": 4.0, "Co*": 3.3, "SiCl*": 0.21}, "change_in_solids": {"CoSi(s)": 0.076, "CoSi2(s)": 0.027}}, {"dose": "Si2Cl6", "gases_given_off_less_taken_up": {"Si2Cl6(g)": -0.31, "C2H2(g)": 0.018, "H2(g)": 0.0085}, "left_after_its_purge": {"Si*": 9.8, "CHCHCH*": 4.0, "Co*": 2.9, "SiCl*": 2.1}, "change_in_solids": {"CoSi2(s)": 0.51, "CoSi(s)": -0.11}}, {"dose": "H2", "gases_given_off_less_taken_up": {"HCl(g)": 1.9, "H2(g)": -1.3, "C2H2(g)": 0.31, "CH4(g)": 0.19, "CH3(g)": 0.023, "CH3CHCH2(g)": 0.014}, "left_after_its_purge": {"Si*": 12, "CHCHCH*": 3.7, "Co*": 3.1, "SiCl*": 0.21}, "change_in_solids": {"CoSi2(s)": -0.23, "CoSi(s)": 0.035}}]}, "simulated_window_up_to_400_°C": {"rev-vdW-DF2": "none", "r²SCAN+rVV10": "none", "optB88-vdW": "none", "RPBE": "none", "agreement": "No functional has one.", "rev-vdW-DF2, if every adsorbate crowds every other": "none", "rev-vdW-DF2, if a metal atom can join or leave the film with one halogen, as at a kink": "none", "self-limited growth, without the window's other conditions": {"rev-vdW-DF2": "375 to 400 °C", "r²SCAN+rVV10": "400 °C", "optB88-vdW": "375 to 400 °C", "RPBE": "none"}}}